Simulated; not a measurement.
{"formula": "Mg2Ta2Ir3", "space_group": "R-3m", "property": "electric field gradients and quadrupole couplings", "method": {"name": "r²SCAN", "program": "dft", "known_error": "These runs use's own PAW data, which differ from the ground state's."}, "notes": ["The gradients are for atoms at rest. Vzz is the tensor's principal value of largest size. A coupling is the size of eQVzz/h, for the isotope's tabulated quadrupole moment Q (Stone, IAEA, INDC(NDS)-0833, 2021). A site's number counts its element's sites in the structure's order.", "Spin–orbit coupling is left out, which can move the gradients at and beside Ta and Ir. In our tests it moved some heavy elements' by next to nothing, and Bi's in Bi₂Se₃ by over half."], "caution": "Some of these results are doubtful; see the notes after them.", "structure": {"cell": {"a": 4.435, "c": 21.696}, "sites": [["Mg", "6c", 0, 0, 0.1323], ["Ta", "6c", 0, 0, 0.3829], ["Ir", "3a", 0, 0, 0], ["Ir", "6c", 0, 0, 0.2616]], "relaxed_in": "r²SCAN", "starting_structure": "a calculated one from the Alexandria database"}, "values": {"sites": {"Mg": {"Vzz_1e21_V_per_m2": -1.34, "asymmetry": 0.0, "isotope": "25Mg", "quadrupole_coupling_size_MHz": 6.45, "highest_NQR_line_MHz": 1.93}, "Ta": {"Vzz_1e21_V_per_m2": 27.4, "asymmetry": 0.0, "isotope": "181Ta", "quadrupole_coupling_size_MHz": 2101, "highest_NQR_line_MHz": 450}, "Ir1": {"Vzz_1e21_V_per_m2": -4.3, "asymmetry": 0.0, "Vzz_axis": "along c (towards a neighbouring Mg)", "isotope": "191Ir", "quadrupole_coupling_size_MHz": 84.8, "highest_NQR_line_MHz": 42.4}, "Ir2": {"Vzz_1e21_V_per_m2": 1.3, "asymmetry": 0.0, "Vzz_axis": "along c (along its bonds to Mg and Ta)", "isotope": "191Ir", "quadrupole_coupling_size_MHz": 25.7, "highest_NQR_line_MHz": 12.8}}}, "ground_state": {"method": "r²SCAN", "program": "dft", "energy_above_hull_meV_per_atom": 50, "magnetic_order": "none"}, "notes_on_the_results": {"notes": ["At Ir2, a coarser mesh of k-points changes the gradient by 12%.", "By Löwdin's projections in the DFT code, Ir1's d orbitals hold 8.05 electrons, and dxy + dx²−y² − (dxz + dyz)/2 − dz² is −0.12, with z along the axis of Vzz; Ir2's d orbitals hold 8.13 electrons, and dxy + dx²−y² − (dxz + dyz)/2 − dz² is −0.07, with z along the axis of Vzz. These counts move charge from anions to cations, so they compare only between sites with like neighbours, and to about 0.03 electron. A positive imbalance makes Vzz more positive, but uneven p orbitals, which aren't counted, often outweigh it.", "The gradient at Ir1 and Ir2 is less sure than the known error says.", "At Mg and Ta, a coarser mesh of k-points may change the gradient by up to a quarter, or by 0.04 × 10²¹ V/m² where it is small."]}, "run_times": {"this_property": ["r²SCAN single point with electric field gradients (7 atoms, 4,000 k-points): 1.9 min on 4 vCPUs (Intel Xeon).", "r²SCAN single point with electric field gradients on a coarser k-mesh as a check (7 atoms, 1,372 k-points): 52 s on 4 vCPUs (Intel Xeon).", "r²SCAN single point (7 atoms, 864 k-points): 13 s on 4 vCPUs (AMD EPYC).", "Together these used 12 vCPU-minutes."]}}